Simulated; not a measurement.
{"formula": "NbCoRuPt", "space_group": "Pmmm", "property": "surface energy and work function", "of": {"face": "(0 0 1)", "terminations": ["NbRu, with CoPt at 1.98 Å beneath it as cut", "CoPt, with NbRu at 1.98 Å beneath it as cut"]}, "method": {"name": "r²SCAN on a slab", "program": "dft", "known_error": "In our r²SCAN tests on four faces of Fe and Ni, work functions were 0.25 to 1.0 eV too low, and Fe's mean surface energy matched measurement; other magnets' are untested."}, "notes": ["The slab was started in the crystal's magnetic order, and no other was tried at the face.", "The surface stress is rough: in our test on one face of a metal, it went from 0.8 to 1.9 N/m with the mesh and the thickness.", "The moments are sizes, for each element's outermost atoms, however deep those lie. Each is within a sphere whose radius is about 0.4 of its atom's shortest bond, so a change in that bond at the face changes the value by that alone.", "The cut breaks 13.9 Co–Ru (2.73 Å), 13.9 Nb–Co (2.76 Å), 13.9 Nb–Pt (2.73 Å) and 13.9 Ru–Pt (2.76 Å) bonds per nm², for the two new faces together.", "The slab's two sides differ, so its energy and stress are their means, and any pair of numbers is in the order of the terminations.", "The slab is bare and stoichiometric. A learned potential (PET-OMat) chose its cut and starting positions, from which r²SCAN relaxed it, with its middle held. A reconstruction may have been missed, and no other thickness was tried.", "The values leave out spin–orbit coupling.", "The remaining notes are on the crystal's structure and ground state.", "r²SCAN puts the magnetic metals Cr, Fe and Co too low in energy beside many of their compounds, so one that has been made can seem unstable, most of all where that element is among its competing phases.", "r²SCAN can give a metal moments that are too large, or that the real one lacks, and can choose the wrong order."], "values": {"mean_surface_energy_J_per_m2": 2.76, "work_function_eV": [4.86, 4.48], "mean_tensile_surface_stress_averaged_over_directions_N_per_m": 2.4, "outer_atoms_move_out_from_slab_middle_A": [{"Nb": -0.01, "Ru": -0.05}, {"Co": -0.2, "Pt": -0.05}], "moment_within_spheres_of_topmost_atoms_μB": [{"Co": 1.65}, {"Co": 1.79}], "their_moment_within_spheres_in_the_crystal_μB": [{"Co": 1.63}, {"Co": 1.63}]}, "structure": {"cell": {"a": 3.833, "b": 3.743, "c": 3.966}, "sites": [["Nb", "1a", 0, 0, 0], ["Co", "1d", 0.5, 0, 0.5], ["Ru", "1f", 0.5, 0.5, 0], ["Pt", "1g", 0, 0.5, 0.5]], "relaxed_in": "r²SCAN", "starting_structure": "a calculated one from the Alexandria database", "slab": {"atoms": 24, "thickness_A": 11.9, "surface_cell": {"a": 3.74, "b": 7.67, "gamma": 90.0}}}, "ground_state": {"method": "r²SCAN", "program": "dft", "energy_above_hull_meV_per_atom": 45, "magnetic_order": "antiferromagnetic"}, "run_times": {"this_property": ["The learned potential PET-OMat, first guess at the structure, which DFT may not use (8 atoms): 9 s on 4 vCPUs (AMD EPYC).", "The learned potential PET-OMat, screening and relaxations of candidate slabs, 3 runs (at most 96 atoms): from 18 s (1 face) to 79 s (12 faces) on 16 vCPUs, summing to 1.9 min.", "r²SCAN relaxation in a fixed cell, 3 runs (spin-polarised, cell with vacuum): from 86 s (24 atoms, 50 k-points, 4 steps) to 92 s (40 atoms, 28 k-points, 5 steps) on 16 vCPUs, summing to 4.5 min.", "r²SCAN single point, 6 runs (spin-polarised): from 46 s (24 atoms, 105 k-points, cell with vacuum) to 4.5 min (24 atoms, 120 k-points, cell with vacuum) on 16 vCPUs, summing to 12 min.", "Together these used 4.8 vCPU-hours.", "These runs were for 3 cuts of its faces together."]}}